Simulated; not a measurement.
{"formula": "U3Fe2C5", "space_group": "I4/mmm", "property": "a calculation that gave no result", "of": {"calculation": "the spins' linear response", "settings": {"transition": "Curie", "functional": "r2SCAN"}}, "method": {"name": "the spins' linear response, for the crystal as relaxed in r²SCAN", "program": "dft"}, "notes": ["The remaining notes are on the crystal's structure and ground state.", "r²SCAN puts the magnetic metals Cr, Fe and Co too low in energy beside many of their compounds, so one that has been made can seem unstable, most of all where that element is among its competing phases.", "A partly filled 5f shell has several states in r²SCAN, and a calculation can end in one that is up to 0.1 eV per atom above the lowest, with another gap and another ranking of the magnetic orders. In our tests, r²SCAN's volumes for metals with moments on uranium ran from 4% too small to 7% too large. In our tests against measurement, r²SCAN bound uranium's carbides too weakly, by 0.05 to 0.3 eV per atom, and most where they have least carbon.", "DFT can miss strong correlation in the 5f bands of uranium, so the real states at the Fermi level may be quite different.", "r²SCAN can give a metal moments that are too large, or that the real one lacks, and can choose the wrong order."], "caution": "The crystal's structure or ground state is in some doubt; see the notes after the results.", "structure": {"cell": {"a": 3.49, "c": 20.432}, "sites": [["U", "2a", 0, 0, 0], ["U", "4e", 0, 0, 0.3716], ["Fe", "4d", 0, 0.5, 0.25], ["C", "2b", 0, 0, 0.5], ["C", "4e", 0, 0, 0.1143], ["C", "4e", 0, 0, 0.1855]], "relaxed_in": "r²SCAN", "starting_structure": "a calculated one from the Open Quantum Materials Database"}, "ground_state": {"method": "r²SCAN", "program": "dft", "energy_above_hull_meV_per_atom": 43, "magnetic_order": "ferrimagnetic", "kind_of_order_is_decided_in_this_method": false}, "notes_on_the_results": {"notes": ["The calculation in r²SCAN gave no ordering temperature. The response couldn't be completed, as happens where a moment dies on the finer mesh or the state is unstable, so there are no values.", "The remaining notes are on the crystal's structure and ground state.", "The ground state's moments on uranium are the spins alone, without the orbital moments that spin–orbit coupling brings. The real moments on uranium, and their order, may be quite different, and in many such metals they vanish.", "The magnetic order is undecided, since the lowest states are too close to rank with confidence."]}, "run_times": {"this_calculation": ["r²SCAN single point (10 atoms, 128 k-points, spin-polarised, light settings): 53 s on 4 vCPUs (AMD EPYC).", "r²SCAN single point with exchange couplings, stopped by an error (10 atoms, 675 k-points, spin-polarised): 25 min on 16 vCPUs (AMD EPYC).", "Together these used 6.8 vCPU-hours."]}}